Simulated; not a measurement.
{"formula": "Bi2Te3", "space_group": "R-3m", "property": "vacancy", "of": {"defect": "Te vacancy", "site": ["Te", "6c", 0, 0, 0.2141], "charge": 0}, "method": {"name": "r²SCAN+rVV10 supercell, relaxed in a fixed cell", "program": "dft", "known_error": "In 25 pure metals the vacancy's energy was 0.3 eV from the measured one on average and up to 1.1 eV off, and five vacancies other than O's in compounds with a gap were 0.2 to 1.1 eV too low; no alloy or metallic compound was checked, and of magnetic compounds only two oxides, whose O vacancies were 0.3 and 0.9 eV too high."}, "notes": ["It is in a supercell of 60 atoms that repeats every 13.2 Å.", "In the compound the chemical potential of Te is at most its element's, and wherever it is lower, the vacancy costs less by as much.", "Only the neutral defect was calculated, though in a crystal with a gap a charged one may cost less.", "An element's sites are numbered in the order in which the structure lists them.", "The values leave out spin–orbit coupling.", "The remaining notes are on the crystal's structure and ground state.", "The ground state's two gaps alone don't show whether spin–orbit coupling has inverted the bands.", "Without spin–orbit coupling, the gap in r²SCAN+rVV10 of a compound of Pb, Bi or Po can be far wider than the real one, as it is in PbTe and Bi₂Te₃.", "With spin–orbit coupling a gap in r²SCAN+rVV10 is usually too narrow, unless the bands are inverted, so it needn't be nearer the real one than the gap without."], "caution": "The crystal's structure or ground state is in some doubt; see the notes after the results.", "structure": {"cell": {"a": 4.393, "c": 31.47}, "sites": [["Bi", "6c", 0, 0, 0.3982], ["Te", "3a", 0, 0, 0], ["Te", "6c", 0, 0, 0.2141]], "relaxed_in": "r²SCAN+rVV10", "starting_structure": "a measured one from the Crystallography Open Database"}, "values": {"formation_energy_with_its_atom_put_in_its_element_eV": 1.83, "the_same_with_no_atom_moved_eV": 1.96, "element_as": "trigonal Te (space group P3_121)", "change_of_net_moment_muB": 0.0}, "ground_state": {"method": "r²SCAN+rVV10", "program": "dft", "energy_above_hull_meV_per_atom": 0, "magnetic_order": "none"}, "notes_on_the_results": {"notes": ["Of the sites that DFT relaxed, the cheapest is Te2.", "Relaxing moves the nearest atoms: 3 Bi by 0.13 Å inwards on average.", "The crystal's gap in r²SCAN+rVV10 is 0.70 eV, and the vacancy leaves no level deep in it, and no free electrons or holes. Its filled levels lie in the valence band or near it, so any electrons that it frees have gone there.", "A learned potential (PET-OMat) gave DFT its first guesses, and found no other low minimum by pushing the atoms around this vacancy. Also relaxed: Te1, 0.30 eV higher (its largest move is Bi's 0.16 Å and its highest filled level lies about 0.3 eV above the valence band).", "The remaining notes are on the crystal's structure and ground state.", "Learned potentials relaxed some other structures of this formula and put them higher, and DFT didn't calculate them, so one may still be lower."]}, "run_times": {"this_property": ["The learned potential PET-OMat, relaxations of a supercell with a vacancy (59 atoms, 2 defect positions): 27 s on 16 vCPUs (Intel Xeon).", "r²SCAN+rVV10 relaxation in a fixed cell, 3 runs (6 k-points): from 4.1 min (60 atoms, 4 steps) to 11 min (59 atoms, 5 steps) on 16 vCPUs (AMD EPYC), summing to 21 min.", "r²SCAN+rVV10 single point, 7 runs (59 atoms): from 50 s (6 k-points) to 12 min (6 k-points, spin-polarised) on 16 vCPUs, summing to 35 min.", "r²SCAN+rVV10 single point, 2 runs (5 atoms): 6 s (72 k-points) and 12 s (324 k-points) on 4 vCPUs (AMD EPYC).", "Together these used 15 vCPU-hours.", "Its runs, timed or not, include those on the perfect crystal, but not any shared ones behind its element's energy."]}}